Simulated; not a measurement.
{"property": "energy of a planar fault", "host": "GaP", "host_structure": "zinc-blende", "fault": "coherent twin boundary on (1 1 1)", "condition": "+3% of normal strain", "series": ["The coherent twin boundary on (1 1 1) in zinc-blende GaP, by normal strain"], "definition": "The energy is the excess over the perfect crystal, for each unit of the fault's area. The twin is a rotated one, which keeps the crystal's polarity. The strain lies along the normal, with the plane's lattice held. Every functional's energy is at r²SCAN's constant normal stress, and counts the work done against that, which is most of the strain's effect, so their agreement on it says little.", "method": "r²SCAN, with plane waves and PAW, in a periodic cell of 44 atoms with no vacuum, and two boundaries in its 71 Å. The stacking defines the structure, so none was searched for. The atoms and the cell relaxed along the normal, keeping the threefold symmetry. The plane waves faded out smoothly about a cutoff of 360 eV, with Gaussian smearing of 0.01 eV, and energies are taken to zero width. It was relaxed on 7×7×1 k-points, and its energy is on 12×12×1. The DFT code's search for lower electronic states ran on each final structure, and included magnetic ones. HSE06, PBEsol and LDA repeated it as single points on r²SCAN's structures, at 300, 300 and 300 eV. The structures were scaled by 0.998 for PBEsol and 0.989 for LDA, which brings the pure host to that functional's own volume. HSE06 took the coarser mesh, and its energies add r²SCAN's change from that to the finer one. TASK gave band edges alone. There is no spin–orbit coupling, and no vibration or temperature. Neighbours are listed out to 2.88 Å, or to 1.22 times the nearest one's distance if that is more.", "known_errors": "Against measured intrinsic, I2 and single Shockley faults in 20 semiconductors, the median error was 10% (6 mJ/m²) in r²SCAN, 11% in HSE06, 18% in PBEsol and 29% in LDA. r²SCAN missed by a factor of 1.7 to 4.6 in ZnO, where it was low, and in GaN, InN, BeO, ZnS and ZnSe, where it was high. Other stackings' energies weren't checked. Cells half as long again moved 14 faults' energies by 1.2 mJ/m² (0.5%) on average, and at most by 9 (2.5%). The effect of strain or of carriers hasn't been checked against measurements.", "fault_energy_mJ_per_m2": {"r2SCAN": 14.2, "HSE06": 12.0, "PBEsol": 10.7, "LDA": 11.2}, "agreement": "The methods agree on the sign. They span 3.5, or 29% of their mean size.", "band_edges": {"about": "These are one-electron levels of the repeated cell, with no exciton. Each shift is from the perfect crystal's edge, aligned by the atoms' potentials midway between faults, and a narrowing over the gap means that the bands overlap. r²SCAN looked for the edges at the crystal's valleys and along lines of the plane's zone, and the other functionals took its best k-points, which are in the cell's first two reciprocal vectors. A share is a level's within 4 Å of a fault's middle, where 18% of the atoms lie. A level that the fault binds weakly or repels depends on the faults' spacing, and on the field that their steps of potential leave between them. A shift away from the gap comes from the repetition, and a lone fault has none. Against 12 measured falls of an exciton's energy at stacking faults, HSE06's narrowing had a median error of 23% (0.03 eV). It was within 15% for six of seven faults in 4H-SiC and 78% too large for the (4,1) fault, and 31 to 52% too small in GaN, ZnO and GaAs. Other boundaries' levels weren't checked. Cells half as long again moved five narrowings by 0.02 eV (14%) on average, and more than doubled 3C-SiC's, which is polar.", "HSE06": {"perfect_gap_eV": 2.198, "narrowing_eV": 0.016, "last_filled_level": {"shift_eV": 0.011, "share_near_a_fault": 0.26, "k_in_the_plane": [0.0, 0.0]}, "first_empty_level": {"shift_eV": -0.005, "share_near_a_fault": 0.26, "k_in_the_plane": [0.45, 0.0]}}, "r2SCAN": {"perfect_gap_eV": 1.768, "narrowing_eV": 0.015, "last_filled_level": {"shift_eV": 0.01, "share_near_a_fault": 0.26, "k_in_the_plane": [0.0, 0.0]}, "first_empty_level": {"shift_eV": -0.005, "share_near_a_fault": 0.29, "k_in_the_plane": [0.45, 0.0]}}, "TASK": {"perfect_gap_eV": 2.317, "narrowing_eV": -0.002, "last_filled_level": {"shift_eV": 0.009, "share_near_a_fault": 0.25, "k_in_the_plane": [0.0, 0.0]}, "first_empty_level": {"shift_eV": 0.011, "share_near_a_fault": 0.26, "k_in_the_plane": [0.45, 0.0]}}, "agreement_on_the_narrowing": "A method is within 0.01 of zero, so the sign is unsure. They span 0.018, or 164% of their mean size."}, "rise_in_an_electron's_potential_energy_across_the_fault_towards_the_cation_face_eV": {"r2SCAN": -0.003, "HSE06": 0.001, "PBEsol": -0.005, "LDA": -0.008}, "at_the_fault_r2SCAN": {"energy_for_each_cell_of_the_plane_meV": 11.4, "area_of_that_cell_ang2": 12.87, "on_the_coarser_mesh_mJ_per_m2": 14.2, "expansion_along_the_normal_ang": 0.011, "layers_by_cubic_or_hexagonal_stacking": "ccccchcccccccccchccccc", "nearest_inequivalent_atoms": [{"element": "P", "height_ang": -5.29, "stacking": "cubic", "neighbours_ang": "3 Ga at 2.376, 1 Ga at 2.410", "bader_charge_e": -0.92}, {"element": "Ga", "height_ang": -4.45, "stacking": "cubic", "neighbours_ang": "3 P at 2.376, 1 P at 2.409", "bader_charge_e": 0.92}, {"element": "P", "height_ang": -2.05, "stacking": "cubic", "neighbours_ang": "3 Ga at 2.377, 1 Ga at 2.409", "bader_charge_e": -0.92}, {"element": "Ga", "height_ang": -1.21, "stacking": "hexagonal", "neighbours_ang": "3 P at 2.377, 1 P at 2.422", "bader_charge_e": 0.92}, {"element": "P", "height_ang": 1.21, "stacking": "hexagonal", "neighbours_ang": "3 Ga at 2.376, 1 Ga at 2.422", "bader_charge_e": -0.92}, {"element": "Ga", "height_ang": 2.04, "stacking": "cubic", "neighbours_ang": "3 P at 2.376, 1 P at 2.408", "bader_charge_e": 0.92}, {"element": "P", "height_ang": 4.45, "stacking": "cubic", "neighbours_ang": "3 Ga at 2.376, 1 Ga at 2.408", "bader_charge_e": -0.92}, {"element": "Ga", "height_ang": 5.28, "stacking": "cubic", "neighbours_ang": "3 P at 2.376, 1 P at 2.410", "bader_charge_e": 0.92}]}, "perfect_crystal_r2SCAN": {"space_group": "F-43m (216)", "unstrained_cell_to_which_the_indices_refer": {"a_ang": 5.452, "b_ang": 5.452, "c_ang": 5.452, "alpha": 90.0, "beta": 90.0, "gamma": 90.0}, "bulk_modulus_at_fixed_shape_and_sites_GPa": 88, "unstrained_gap_eV": 1.85, "stress_xx_yy_zz_GPa_tension_positive": [1.0, 1.0, 5.2], "atoms": [{"element": "P", "neighbours_ang": "3 Ga at 2.376, 1 Ga at 2.410", "bader_charge_e": -0.92}, {"element": "Ga", "neighbours_ang": "3 P at 2.376, 1 P at 2.410", "bader_charge_e": 0.92}]}, "structure_r2SCAN": {"space_group": "P6_3mc (186)", "cell_ang": [[3.855, 0.0, 0.0], [1.928, 3.339, 0.0], [0.0, 0.0, 71.348]], "atoms_ang": ["Ga 0.000 0.000 -0.011", "P 0.000 0.000 2.400", "Ga 3.855 2.226 3.231", "P 3.855 2.226 5.642", "Ga 1.928 1.113 6.473", "P 1.928 1.113 8.884", "Ga 0.000 0.000 9.715", "P 0.000 0.000 12.126", "Ga 3.855 2.226 12.957", "P 3.855 2.226 15.366", "Ga 1.928 1.113 16.201", "P 1.928 1.113 18.623", "Ga 3.855 2.226 19.455", "P 3.855 2.226 21.864", "Ga 0.000 0.000 22.695", "P 0.000 0.000 25.105", "Ga 1.928 1.113 25.937", "P 1.928 1.113 28.347", "Ga 3.855 2.226 29.179", "P 3.855 2.226 31.590", "Ga 0.000 0.000 32.421", "P 0.000 0.000 34.832", "Ga 1.928 1.113 35.663", "P 1.928 1.113 38.074", "Ga 3.855 2.226 38.905", "P 3.855 2.226 41.316", "Ga 0.000 0.000 42.147", "P 0.000 0.000 44.558", "Ga 1.928 1.113 45.389", "P 1.928 1.113 47.800", "Ga 3.855 2.226 48.631", "P 3.855 2.226 51.040", "Ga 0.000 0.000 51.875", "P 0.000 0.000 54.297", "Ga 3.855 2.226 55.130", "P 3.855 2.226 57.538", "Ga 1.928 1.113 58.369", "P 1.928 1.113 60.780", "Ga 0.000 0.000 61.611", "P 0.000 0.000 64.022", "Ga 3.855 2.226 64.853", "P 3.855 2.226 67.264", "Ga 1.928 1.113 68.095", "P 1.928 1.113 70.506"]}, "run_times": ["r²SCAN relaxation of the perfect crystal, in the DFT code (2 atoms): 7 s on 8 vCPUs (AMD EPYC).", "r²SCAN relaxation of a fault, with single points of it and of the perfect crystal, in the DFT code (44 atoms): 736 s on 16 vCPUs (Intel Xeon).", "HSE06 single points on r²SCAN's structures, in the DFT code (44 atoms): 929 s on 16 vCPUs (Intel Xeon 6975P-C).", "PBEsol search for the perfect crystal's volume, in the DFT code (2 atoms): 5 s on 8 vCPUs (AMD EPYC).", "PBEsol single points on r²SCAN's structures, in the DFT code (44 atoms): 83 s on 16 vCPUs (AMD EPYC).", "LDA search for the perfect crystal's volume, in the DFT code (2 atoms): 5 s on 8 vCPUs (AMD EPYC).", "LDA single points on r²SCAN's structures, in the DFT code (44 atoms): 105 s on 16 vCPUs (AMD EPYC).", "TASK single points on r²SCAN's structures, in the DFT code (44 atoms): 1,040 s on 32 vCPUs (Intel Xeon)."]}